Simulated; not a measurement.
{"formula": "KTaO3", "space_group": "Pm-3m", "property": "the gap and the moments in a hybrid functional", "method": {"name": "a hybrid functional, starting from the crystal as relaxed in r²SCAN", "program": "dft", "settings": {"hybrid": "r2SCANh"}, "run_in": "r²SCANh", "as_run": ["The DFT code calculated the crystal as relaxed in r²SCAN, with no atom moved, in r²SCANh, which has 10% exact exchange at every range, with the rest of exchange and correlation from r²SCAN."], "in_general": "Bands and any moments are made self-consistent in the hybrid from the ground state's magnetic order, with atoms held and without spin–orbit coupling. The less a crystal screens, the more exact exchange it needs. In our tests against 125 nonmagnetic solids' measured gaps, HSE06 was mostly nearer where PBE0 gave under 5 eV, which averaged 0.5 too wide. PBE0 was nearer above. Beyond 6.5 eV both fell short. The DFT code gives the levels and the moments, and our own scripts find the band edges among them."}, "notes": ["The DFT code calculated the crystal as relaxed in r²SCAN, with no atom moved, in r²SCANh, which has 10% exact exchange at every range, with the rest of exchange and correlation from r²SCAN."], "structure": {"cell": {"a": 3.99}, "sites": [["K", "1a", 0, 0, 0], ["Ta", "1b", 0.5, 0.5, 0.5], ["O", "3c", 0, 0.5, 0.5]], "relaxed_in": "r²SCAN", "starting_structure": "a measured one from the Crystallography Open Database"}, "values": {"band_gap_by_r²SCANh_in_eV": 3.41}, "notes_on_the_results": {"notes": ["Band gap (r²SCANh): 3.41 eV, indirect, from R to Γ. The least direct gap is 4.05 eV, at Γ. r²SCAN's own gap is 2.62 eV, and its least direct gap is 3.26 eV."]}, "run_times": {"this_calculation": ["r²SCANh single point (5 atoms, 128 k-points): 3 s on 16 vCPUs (AMD EPYC)."]}}